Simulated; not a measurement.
{"formula": "Cu2OF2", "space_group": "Ibam", "property": "a calculation that gave no result", "of": {"calculation": "magnetocrystalline anisotropy", "settings": {"functional": "r2SCAN", "self-consistent": true}}, "method": {"name": "magnetocrystalline anisotropy, for the crystal as relaxed in r²SCAN+U (U = 3 eV on Cu)", "program": "dft"}, "notes": ["The remaining notes are on the crystal's structure and ground state.", "In our tests on five chlorides and bromides, the gap in r²SCAN with a U was up to 1.5 eV too narrow. We have tested no fluoride, whose gap may be several eV too narrow.", "r²SCAN+U can choose the wrong magnetic order, or give one to a crystal that really has none."], "caution": "The crystal's structure or ground state is in some doubt; see the notes after the results.", "structure": {"cell": {"a": 4.991, "b": 8.763, "c": 5.116}, "sites": [["Cu", "8j", 0.215, 0.1051, 0], ["O", "4a", 0, 0, 0.25], ["F", "8j", 0.0907, 0.3356, 0]], "relaxed_in": "r²SCAN+U (U = 3 eV on Cu)", "starting_structure": "a calculated one from the Open Quantum Materials Database"}, "ground_state": {"method": "r²SCAN+U", "program": "dft", "energy_above_hull_meV_per_atom": 212, "magnetic_order": "antiferromagnetic"}, "notes_on_the_results": {"notes": ["The anisotropy is not settled, since in a self-consistent run the spins cant by 27°, so that the order is no longer collinear. The finest k-mesh has 128 points, with a smearing of 0.05 eV.", "The remaining notes are on the crystal's structure and ground state.", "Started from a learned potential's guess instead, DFT relaxes the crystal into another form, with space group Ibam and 11.01 Å³ per atom, which is 195 meV per atom lower.", "The crystal lies 212 meV per atom above another structure of this formula, one from our own calculations in space group C2/c."]}, "run_times": {"this_calculation": ["r²SCAN single point with force-theorem magnetic anisotropy, stopped by an error (10 atoms, 75 k-points, spin-polarised): 13 s on 16 vCPUs (AMD EPYC).", "r²SCAN single point, 2 runs (10 atoms, spin-polarised): 21 s (75 k-points) and 27 s (128 k-points) on 4 vCPUs (AMD EPYC).", "pymatgen, Ewald sums of magnetic dipoles: 1 s on 4 vCPUs (Intel Xeon).", "r²SCAN+SOC single point, 4 runs (10 atoms, 128 k-points): 27 s to 7.4 min each on 16 vCPUs (AMD EPYC), summing to 8.9 min.", "Together these used 2.5 vCPU-hours."]}}